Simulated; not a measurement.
{"material": "La₂Ni₃ on GaN(10-10)", "family": "contacts to nitride semiconductors", "design": {"semiconductor": "GaN", "face": "(10-10)", "contact": "La2Ni3"}, "name": "La₂Ni₃ on GaN(10-10)", "semiconductor": "GaN", "semiconductor_face": "(10-10)", "contact": "La2Ni3", "contact_structure": "relaxed from COD 1540869", "contact_space_group": "Cmce", "spin": "none, so any magnetic order is left out", "terminating_element": null, "segregated_element": null, "method": "Periodic cells of alternating semiconductor and contact, each with two interfaces and its own orientation of the contact, which takes the strain. The learned potential PET-MAD chose each cell's endings and arrangement. Our DFT code then relaxed all but the semiconductor's middle in r²SCAN (PAW, 480 eV). A barrier joins r²SCAN's Fermi level to the bulk's HSE06 band edges through the electrostatic potential in that middle, with spin–orbit coupling in the valence edge. It and the interface energy are means of the cell's two interfaces. The interface energy is against the bulk semiconductor and the strained contact, whose strain energy is the learned potential's, at the chemical potentials given, which are in the middle of any range that is left free, and against the pure element for any added atoms. That with no reservoir has each cell at the potentials that favour it least, of those that the two crystals allow. A relaxation has settled once its forces are under 0.12 eV/Å and the next step promises under 0.03 eV, or once they are under 0.35 eV/Å and two steps have gained under 0.03 eV.", "check_against_measurements": {"summary": "This method failed its comparison with measurements on such contacts. Against published electron barriers of 13 contacts on GaN and AlN, it was 1.16 eV off (root mean square), though studies of n-type and p-type layers differ by more than that among themselves. Within one study, the difference between two contacts was 1.00 eV off, which is worse than the 0.42 eV of predicting none. AlGaN₂, BN, most compounds and interface energies are unchecked. That comparison came before the search was made to favour stoichiometric faces, and a rerun of most of its cases was still worse than predicting none. The calculated gaps of GaN and AlN are 3.15 and 5.61 eV, against a measured 3.43 (Liu et al., MRS Proceedings) and 6.02 (Physical Review B 82, 075208, 2010). So these values are this method's, and aren't known to be a real contact's.", "properties": {}}, "notes": ["every interface is clean and at 0 K; the search lets the outer 3 to 4 Å of each crystal mix, which for a reactive metal can take up most or all of the contact, as that may be only 11 Å thick", "the search is short and can miss the lowest arrangement, and the barriers have no image lowering or band bending", "the k-mesh is shifted to leave out the zone's centre, so states at a band's very edge aren't sampled; a negative barrier means that the Fermi level lies in the band, and its size is rough", "VASP supplied the band edges' small steps from the k-mesh to the true extrema, and the spin–orbit shift", "in choosing the cells, any more or less N than a stoichiometric face has was priced at whichever end of the semiconductor's range of chemical potentials favours it least"], "caution": "Some of these results are doubtful; see the notes after them.", "electron_barrier_eV": 0.94, "hole_barrier_eV": 2.21, "hse06_band_gap_eV": 3.15, "interface_energy_J_per_m2": -0.01, "interface_energy_with_no_reservoir_J_per_m2": 0.45, "values_are": "means over the cells", "cells_without_a_result": 0, "barrier_standard_error_eV": 0.27, "barrier_standard_error_is": "from the 0.27 eV by which such a contact's cells usually scatter", "chemical_potentials_against_the_elements_eV": {"Ga": -0.65, "N": -0.65, "La": -0.34, "Ni": -0.23}, "cells": [{"contact_face": "(001)", "contact_strains_percent": [4.7, -0.8], "area_angstrom2": 49.7, "formula": "Ga43La22N45Ni26", "electron_barrier_eV": 0.94, "hole_barrier_eV": 2.21, "interface_energy_J_per_m2": -0.01, "rough_electron_barriers_at_the_semiconductors_upper_and_lower_faces_from_the_field_in_its_middle_eV": [1.04, 0.85], "k_mesh": [6, 4, 1], "largest_force_eV_per_angstrom": 0.072, "relaxation_settled": true, "thickest_mixed_layer_angstrom": 3.1, "contact_atoms": 48, "contact_atoms_over_3.6_angstrom_from_the_semiconductors": 31, "structure_from_the_learned_potential": {"lattice_angstrom": [[0.0, 5.194, 0.0], [-9.565, 0.0, 0.0], [0.733, 2.488, 40.011]], "species": ["Ni", "Ni", "Ni", "Ni", "La", "Ga", "Ni", "La", "Ni", "La", "N", "La", "La", "N", "La", "Ga", "Ga", "N", "N", "N", "Ga", "N", "N", "N", "Ga", "Ga", "Ga", "Ga", "N", "Ga", "N", "Ga", "N", "Ga", "N", "Ga", "N", "Ga", "N", "Ga", "N", "Ga", "N", "Ga", "N", "Ga", "N", "Ga", "N", "Ga", "N", "Ga", "N", "Ga", "N", "Ga", "N", "Ga", "N", "Ga", "N", "Ga", "N", "Ga", "N", "Ga", "N", "Ga", "N", "Ga", "N", "Ga", "N", "Ga", "N", "Ga", "Ga", "Ga", "N", "N", "N", "N", "N", "N", "Ga", "Ga", "Ga", "Ga", "Ga", "Ga", "N", "N", "N", "N", "Ga", "N", "N", "Ga", "Ga", "N", "La", "La", "La", "Ni", "Ni", "La", "Ni", "Ni", "Ni", "Ni", "La", "La", "Ni", "Ni", "La", "La", "Ni", "Ni", "Ni", "Ni", "La", "La", "Ni", "Ni", "La", "La", "Ni", "Ni", "Ni", "Ni", "La", "La", "Ni", "Ni", "La", "La"], "cartesian_positions_angstrom": [[-2.996, 1.46, -14.046], [-3.076, 4.23, -14.018], [-7.719, 1.63, -13.97], [-7.741, 4.255, -13.828], [-0.324, 3.019, -12.899], [-3.818, 2.792, -12.172], [-6.415, 2.648, -12.102], [-5.883, 5.24, -12.061], [-8.739, 0.593, -11.992], [-2.171, 0.286, -11.511], [-0.221, 1.718, -10.793], [-7.894, 2.565, -9.673], [-1.669, 2.907, -9.337], [-2.932, 0.573, -9.272], [-4.754, 2.074, -9.266], [-6.415, 5.155, -7.695], [-3.177, 5.175, -7.43], [-6.377, 3.165, -7.464], [-0.002, 3.2, -7.438], [-3.204, 3.2, -7.373], [-9.542, 5.082, -7.111], [-4.798, 0.638, -6.556], [-7.935, 0.621, -6.487], [-1.591, 0.62, -6.445], [-7.924, 2.577, -6.443], [-4.819, 2.617, -6.374], [-1.62, 2.567, -6.365], [-4.792, 0.02, -4.646], [-4.786, 3.254, -4.587], [-1.603, -0.003, -4.552], [-1.591, 3.242, -4.593], [-7.95, -0.007, -4.582], [-7.975, 3.231, -4.627], [-6.377, 2.599, -3.682], [-6.377, 0.642, -3.682], [-3.188, 2.599, -3.682], [-3.188, 0.642, -3.682], [0.0, 2.599, -3.682], [0.0, 0.642, -3.682], [-3.188, 0.002, -1.841], [-3.188, 3.239, -1.841], [0.0, 0.002, -1.841], [0.0, 3.239, -1.841], [-6.377, 0.002, -1.841], [-6.377, 3.239, -1.841], [-4.783, 2.599, -0.92], [-4.783, 0.642, -0.92], [-1.594, 2.599, -0.92], [-1.594, 0.642, -0.92], [-7.971, 2.599, -0.92], [-7.971, 0.642, -0.92], [-1.594, 0.002, 0.92], [-1.594, 3.239, 0.92], [-7.971, 0.002, 0.92], [-7.971, 3.239, 0.92], [-4.783, 0.002, 0.92], [-4.783, 3.239, 0.92], [-3.188, 2.599, 1.841], [-3.188, 0.642, 1.841], [0.0, 2.599, 1.841], [0.0, 0.642, 1.841], [-6.377, 2.599, 1.841], [-6.377, 0.642, 1.841], [0.0, 0.002, 3.682], [0.0, 3.239, 3.682], [-6.377, 0.002, 3.682], [-6.377, 3.239, 3.682], [-3.188, 0.002, 3.682], [-3.188, 3.239, 3.682], [-1.594, 2.606, 4.606], [-1.595, 0.649, 4.59], [-7.97, 2.6, 4.6], [-7.97, 0.644, 4.594], [-4.783, 2.6, 4.6], [-4.784, 0.644, 4.594], [-1.594, 5.204, 6.407], [-7.956, 5.193, 6.415], [-4.796, 5.193, 6.416], [-4.788, 3.238, 6.449], [-7.964, 3.238, 6.45], [-1.594, 3.249, 6.469], [-9.561, 0.661, 7.311], [-3.192, 0.66, 7.313], [-6.376, 0.626, 7.353], [-3.203, 2.618, 7.378], [-9.548, 2.619, 7.38], [-6.376, 2.581, 7.381], [-9.56, 5.215, 9.094], [-3.189, 5.214, 9.097], [-6.376, 5.142, 9.171], [-6.377, 3.196, 9.222], [-3.218, 3.244, 9.264], [-9.535, 3.244, 9.266], [-1.591, 0.624, 10.136], [-1.594, 2.566, 10.136], [-7.954, 0.582, 10.137], [-4.796, 0.583, 10.141], [-4.83, 2.568, 10.267], [-7.919, 2.566, 10.274], [-1.6, 3.307, 11.919], [-9.41, 4.86, 11.974], [-3.339, 4.87, 11.982], [-6.372, 0.588, 12.404], [-5.05, 2.887, 12.773], [-7.769, 2.853, 12.794], [-1.559, 2.352, 13.917], [-4.063, 1.528, 14.601], [-8.6, 1.387, 14.591], [-8.742, 4.114, 14.712], [-4.007, 4.146, 14.702], [-1.597, 5.191, 16.052], [-6.364, 2.93, 15.522], [-3.094, 2.756, 16.559], [-7.906, 5.412, 16.586], [-4.675, 5.467, 17.233], [-9.23, 2.692, 17.309], [-2.225, 4.038, 18.467], [-7.006, 1.512, 18.466], [-2.223, 1.481, 18.451], [-7.016, 4.103, 18.453], [-9.343, 5.349, 19.669], [-4.6, 2.815, 19.585], [-3.09, 5.374, 20.309], [-7.824, 2.797, 20.39], [-6.342, 5.386, 21.118], [-1.585, 2.773, 21.08], [-3.942, 1.453, 22.198], [-8.696, 4.112, 22.272], [-3.939, 4.077, 22.203], [-8.703, 1.506, 22.259], [-1.621, 5.396, 23.45], [-6.308, 2.746, 23.474], [-3.067, 2.753, 24.051], [-7.817, 5.412, 24.145], [-4.59, 5.307, 25.038], [-9.328, 2.826, 24.793]]}, "structure_relaxed_in_r2scan": {"lattice_angstrom": [[0.0, 5.194, 0.0], [-9.565, 0.0, 0.0], [0.828, 2.49, 40.378]], "species": ["Ni", "Ni", "Ni", "Ni", "La", "Ga", "Ni", "La", "Ni", "La", "N", "La", "La", "N", "La", "Ga", "Ga", "N", "N", "N", "Ga", "N", "N", "N", "Ga", "Ga", "Ga", "Ga", "N", "Ga", "N", "Ga", "N", "Ga", "N", "Ga", "N", "Ga", "N", "Ga", "N", "Ga", "N", "Ga", "N", "Ga", "N", "Ga", "N", "Ga", "N", "Ga", "N", "Ga", "N", "Ga", "N", "Ga", "N", "Ga", "N", "Ga", "N", "Ga", "N", "Ga", "N", "Ga", "N", "Ga", "N", "Ga", "N", "Ga", "N", "Ga", "Ga", "Ga", "N", "N", "N", "N", "N", "N", "Ga", "Ga", "Ga", "Ga", "Ga", "Ga", "N", "N", "N", "N", "Ga", "N", "N", "Ga", "Ga", "N", "La", "La", "La", "Ni", "Ni", "La", "Ni", "Ni", "Ni", "Ni", "La", "La", "Ni", "Ni", "La", "La", "Ni", "Ni", "Ni", "Ni", "La", "La", "Ni", "Ni", "La", "La", "Ni", "Ni", "Ni", "Ni", "La", "La", "Ni", "Ni", "La", "La"], "cartesian_positions_angstrom": [[-3.057, 1.412, -14.187], [-3.151, 4.214, -14.151], [-7.74, 1.617, -14.214], [-7.757, 4.19, -14.084], [-0.334, 3.07, -12.922], [-3.847, 2.756, -12.307], [-6.499, 2.55, -12.231], [-5.933, 5.202, -12.254], [-8.777, 0.58, -12.31], [-2.252, 0.263, -11.434], [-0.274, 1.646, -11.058], [-8.07, 1.928, -9.557], [-1.538, 2.721, -9.195], [-3.115, 0.675, -9.288], [-4.826, 2.289, -9.265], [-6.384, 5.14, -7.572], [-3.176, 5.208, -7.436], [-6.364, 3.162, -7.422], [-0.011, 3.175, -7.376], [-3.196, 3.226, -7.374], [-9.56, 5.196, -7.526], [-4.785, 0.647, -6.505], [-7.955, 0.619, -6.503], [-1.595, 0.631, -6.453], [-7.953, 2.59, -6.429], [-4.798, 2.611, -6.358], [-1.595, 2.577, -6.325], [-4.788, 0.023, -4.634], [-4.782, 3.26, -4.57], [-1.59, 0.012, -4.61], [-1.596, 3.255, -4.558], [-7.968, 0.004, -4.643], [-7.97, 3.238, -4.601], [-6.377, 2.599, -3.682], [-6.377, 0.642, -3.682], [-3.188, 2.599, -3.682], [-3.188, 0.642, -3.682], [0.0, 2.599, -3.682], [0.0, 0.642, -3.682], [-3.188, 0.002, -1.841], [-3.188, 3.239, -1.841], [0.0, 0.002, -1.841], [0.0, 3.239, -1.841], [-6.377, 0.002, -1.841], [-6.377, 3.239, -1.841], [-4.783, 2.599, -0.92], [-4.783, 0.642, -0.92], [-1.594, 2.599, -0.92], [-1.594, 0.642, -0.92], [-7.971, 2.599, -0.92], [-7.971, 0.642, -0.92], [-1.594, 0.002, 0.92], [-1.594, 3.239, 0.92], [-7.971, 0.002, 0.92], [-7.971, 3.239, 0.92], [-4.783, 0.002, 0.92], [-4.783, 3.239, 0.92], [-3.188, 2.599, 1.841], [-3.188, 0.642, 1.841], [0.0, 2.599, 1.841], [0.0, 0.642, 1.841], [-6.377, 2.599, 1.841], [-6.377, 0.642, 1.841], [0.0, 0.002, 3.682], [0.0, 3.239, 3.682], [-6.377, 0.002, 3.682], [-6.377, 3.239, 3.682], [-3.188, 0.002, 3.682], [-3.188, 3.239, 3.682], [-1.594, 2.606, 4.606], [-1.595, 0.651, 4.582], [-7.97, 2.6, 4.602], [-7.97, 0.646, 4.586], [-4.784, 2.6, 4.602], [-4.784, 0.645, 4.587], [-1.597, 5.206, 6.404], [-7.956, 5.193, 6.414], [-4.799, 5.193, 6.415], [-4.792, 3.241, 6.442], [-7.966, 3.241, 6.442], [-1.596, 3.253, 6.457], [-9.563, 0.668, 7.292], [-3.193, 0.666, 7.297], [-6.378, 0.629, 7.338], [-3.206, 2.621, 7.376], [-9.552, 2.623, 7.377], [-6.379, 2.581, 7.386], [-9.564, 5.225, 9.082], [-3.191, 5.222, 9.09], [-6.379, 5.144, 9.17], [-6.382, 3.196, 9.216], [-3.216, 3.254, 9.237], [-9.545, 3.256, 9.239], [-1.594, 0.63, 10.113], [-1.6, 2.576, 10.127], [-7.964, 0.588, 10.112], [-4.795, 0.588, 10.115], [-4.821, 2.581, 10.265], [-7.941, 2.581, 10.268], [-1.605, 3.309, 11.918], [-9.439, 4.874, 11.958], [-3.352, 4.866, 11.978], [-6.379, 0.671, 12.388], [-4.907, 2.794, 12.779], [-7.944, 2.765, 12.802], [-1.609, 2.292, 13.906], [-4.088, 1.471, 14.666], [-8.604, 1.354, 14.643], [-8.801, 4.096, 14.741], [-3.996, 4.067, 14.746], [-1.615, 5.128, 16.183], [-6.399, 3.053, 15.43], [-3.072, 2.719, 16.651], [-7.936, 5.405, 16.642], [-4.719, 5.501, 17.203], [-9.155, 2.635, 17.375], [-2.212, 4.001, 18.6], [-6.968, 1.516, 18.534], [-2.223, 1.441, 18.561], [-6.968, 4.112, 18.51], [-9.292, 5.302, 19.768], [-4.572, 2.818, 19.665], [-3.071, 5.354, 20.45], [-7.804, 2.8, 20.491], [-6.315, 5.369, 21.21], [-1.582, 2.756, 21.21], [-3.911, 1.426, 22.367], [-8.684, 4.122, 22.413], [-3.904, 4.029, 22.372], [-8.686, 1.518, 22.391], [-1.608, 5.396, 23.612], [-6.295, 2.712, 23.624], [-2.994, 2.724, 24.241], [-7.793, 5.416, 24.296], [-4.504, 5.254, 25.264], [-9.304, 2.857, 25.029]]}}], "notes_on_the_results": {"notes": ["in cell 1 one or more of the contact's atoms have at least four N neighbours, as in their nitride, which the mixed layer's thickness can miss; the barrier is that of this reacted interface", "in its cell the two crystals have mixed, so the interface isn't abrupt: the barrier there is that of the mixed layer found, and not of the contact's own crystal and face, and the interface energy includes the heat of that reaction, as far as this thin cell and short search let it go", "the search could add or remove atoms at the chemical potentials given, as if from a reservoir, and the interface energy includes what that gained; had the two crystals been their only source, with pure elements left over, the same cells would give 0.45 J/m², or less if those elements reacted in turn"]}, "run_times": ["structure search with the learned potential PET-MAD (136 atoms): 757 s on 16 vCPUs (AMD EPYC).", "r²SCAN relaxation in our DFT code (136 atoms): 650 s on 16 vCPUs (AMD EPYC).", "r²SCAN single point in our DFT code (136 atoms): 2,026 s on 16 vCPUs (AMD EPYC)."]}